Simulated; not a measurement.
{"material": "amorphous Y₂O₃", "defect": "C in place of Y", "method": "These results are calculated by density functional theory, in the hybrid HSE06 unless a key names another functional. The film is modelled by 6 periodic cells, with no surface, which were chosen from 12 for a low energy and a wide gap. First the learned potential PET-MAD-S 1.6 quenched them from the melt at about 600 K/ps, with springs to keep hot anions from pairing. r²SCAN then aged each by keeping whichever of over 100 local disturbances lowered it, and r²SCAN+rVV10 relaxed it to zero stress. Plain r²SCAN then relaxed its atoms once more. Each site is a random Y atom of a cell. The film only relaxes about the defect, and isn't melted or annealed with it, so an impurity that was there during growth may be bonded otherwise. Our plane-wave PAW DFT code relaxed each charge at fixed volume and spin, first in r²SCAN (500 eV) from distorted starts and from the neighbouring charges' structures, and then in HSE06 (450 eV) from the best of those, at the k-point (¼, ¼, ¼), with Γ too for the band edges. Spin–orbit coupling and zero-point motion are left out. Charged cells have Kumagai and Oba's correction, and vertical levels that of Gake et al., both in our own code, with the film's dielectric constants from perturbation theory in r²SCAN, at Γ in one to three of its cells.", "known_error": "In our tests, mostly on vacancies, H and main-group guests in oxides and nitrides, a site's thermodynamic level in HSE06 moved by 0.05 eV in VASP at the same structures (root mean square), by 0.2 in a cell four times as large, and by 0.2 with 60% more starts, which moved a mean of six sites by 0.1. Most hardly moved, and a few by 1 eV or more. Those starts moved HSE06's vertical levels by 0.4 eV, and formation energies in both HSE06 and r²SCAN by 0.2, apart from two sites in Si₃N₄. Where we compared them, HSE06's gaps of such cells lay from about 1.5 eV under measured ones (SiO₂ and AlN) to about 1 over (Nb₂O₅), so whether a level near an edge is in a real film's gap isn't settled.", "check_against_measurements": "In HSE06, eleven vertical levels in amorphous oxides were 0.9 eV from measured absorption, photoemission and detrapping energies (root mean square), which misses our bar of 0.6, though an absorption also has the attraction that these leave out. The error in a change was 1.2 eV, against 2.1 for predicting none. HSE06's thermodynamic levels in two silicate glasses failed against redox potentials in melts: under 80% of pairs were in order, and changes were worse than predicting none. A melt compensates each charge and these cells don't, and the errors follow the defect's charge, by about 1 eV for each unit.", "definitions": "A level is the Fermi level at which two relaxed charges are equal in energy, whatever barrier lies between them. A vertical level keeps the atoms of its first charge, and has no attraction between electron and hole. Each method's edges are its own highest filled and lowest empty levels of the same cell with nothing added. They can be tail states, and they and the film's own traps can lie on the miscoordinated atoms that a fast quench leaves. U is the level at which a charge gains an electron less that at which it loses one. It is given only at sites where every carrier is on or beside the defect, and the spin on the C changes in both steps with no bond between anions made or broken, so its mean needn't be the difference of the mean levels. A carrier counts as spread if under about half of it lies in a sphere of 15 atoms' volume. So small a cell can't hold a shallow, hydrogen-like state. A state with no unpaired electron is spin-restricted. Each method has its own state of each charge, which is the lowest that it found, except that one with a spread carrier has to be 0.7 eV lower to count, and one with a carrier trapped elsewhere 0.5 eV. Charges that weren't tried can be lower, as the film itself can trap further carriers. A bond is any contact within 0.45 Å of the covalent radii's sum that no third atom bridges at over 80°. Formation energies have the Fermi level at the method's own valence edge, and exchange atoms with graphite and hcp Y. They leave out what the glass itself gained, where undoing the defect shows a gain. If the C held all the change, its formal valence would be the charge plus 3. An atom's spin or share is that in its Voronoi cell.", "charges_tried": ["+1", "0", "−1"], "site": "5 of 6", "place_angstrom": [5.84, 4.29, 4.56], "bonds_of_the_Y_that_was_there_in_r2scan": "O at 2.14, O at 2.22, O at 2.23, O at 2.26, O at 2.38, O at 2.39 Å", "the_host_cells_atoms_by_number_of_bonds_in_r2scan": {"O": {"3": 5, "4": 52, "5": 5, "6": 1}, "Y": {"5": 7, "6": 26, "7": 9}}, "structure_before_relaxing_made_from_the_r2scan_host": {"lattice_angstrom": [[11.606, -0.071, -0.115], [-0.07, 11.748, 0.019], [-0.113, 0.019, 11.492]], "positions_angstrom": {"O1": [10.02, 11.46, 0.29], "O2": [5.83, 6.68, 4.53], "O3": [5.12, 6.99, 0.14], "O4": [5.86, 2.16, 5.34], "O5": [7.75, 8.79, 0.05], "O6": [5.95, 8.96, 6.65], "O7": [10.16, 11.5, 8.87], "O8": [7.33, 9.49, 8.81], "O9": [3.07, 3.75, 8.38], "O10": [5.1, 6.6, 9.06], "O11": [9.35, 2.87, 2.49], "O12": [8.07, 8.99, 4.51], "O13": [7.64, 5.45, 11.16], "O14": [9.3, 3.18, 8.11], "O15": [1.24, 4.76, 2.59], "O16": [7.51, 0.63, 9.1], "O17": [7.93, 6.79, 2.24], "O18": [1.16, 11.25, 11.47], "O19": [6.03, 9.17, 2.44], "O20": [0.23, 3.73, 6.17], "O21": [3.71, 4.1, 11.32], "O22": [0.75, 6.33, 7.71], "O23": [4.55, 1.02, 8.85], "O24": [3.56, 6.6, 2.32], "O25": [1.36, 7.39, 4.32], "O26": [1.28, 2.33, 0.4], "O27": [5.48, 4.69, 6.63], "O28": [10.47, 6.17, 4.54], "O29": [8.05, 6.95, 6.63], "O30": [3.5, 7.1, 6.79], "O31": [1.9, 6.81, 10.3], "O32": [2.93, 2.12, 5.91], "O33": [4.46, 9.83, 8.83], "O34": [0.55, 2.98, 9.22], "O35": [1.55, 0.53, 8.9], "O36": [5.76, 4.65, 2.21], "O37": [11.71, 2.28, 3.41], "O38": [7.71, 11.38, 6.36], "O39": [3.32, 11.13, 2.91], "O40": [9.93, 2.49, 11.21], "O41": [8.01, 4.54, 4.17], "O42": [1.34, 8.44, 1.75], "O43": [7.36, 2.76, 0.34], "O44": [10.38, 8.77, 10.64], "O45": [3.64, 4.59, 4.29], "O46": [10.52, 8.72, 7.36], "O47": [6.99, 11.58, 0.38], "O48": [9.33, 1.84, 5.33], "O49": [1.23, 9.65, 5.9], "O50": [4.47, 11.13, 6.07], "O51": [4.02, 9.57, 11.51], "O52": [10.23, 5.37, 1.35], "O53": [5.89, 11.7, 3.49], "O54": [3.1, 2.28, 2.96], "O55": [11.45, 0.51, 6.31], "O56": [3.75, 8.88, 4.64], "O57": [10.14, 8.36, 1.98], "O58": [1.7, 9.36, 8.74], "O59": [6.21, 3.4, 9.33], "O60": [-1.37, 5.92, 9.82], "O61": [0.49, 11.15, 2.89], "O62": [3.98, 0.79, 0.1], "O63": [8.89, 11.62, 3.09], "Y64": [11.05, 4.48, 8.16], "Y65": [1.29, 2.04, 7.31], "Y66": [5.9, 6.76, 6.98], "Y67": [10.87, 0.44, 4.15], "Y68": [3.0, 7.7, 0.5], "Y69": [3.5, 4.34, 1.99], "Y70": [5.75, 9.66, 4.62], "Y71": [9.14, 1.1, 7.5], "Y72": [5.92, 11.11, 7.82], "Y73": [2.93, 10.94, 10.0], "Y74": [8.73, 1.19, 1.16], "Y75": [2.66, 2.59, 10.25], "Y76": [5.09, 10.95, 1.5], "Y77": [8.31, 9.07, 6.86], "Y78": [11.31, 3.44, 1.38], "Y79": [1.81, 3.44, 4.46], "Y80": [5.71, 8.55, 10.22], "Y81": [5.97, 1.46, 10.52], "Y82": [1.9, 9.57, 3.72], "Y83": [8.55, 10.51, 10.28], "Y84": [10.03, 3.69, 4.56], "Y85": [9.22, 7.06, 0.11], "Y86": [4.16, 0.9, 4.5], "Y87": [3.44, 6.72, 4.57], "Y88": [11.41, 0.99, 10.36], "Y89": [11.44, 9.84, 0.88], "Y90": [5.53, 5.09, 10.64], "Y91": [0.03, 6.72, 2.7], "Y92": [8.31, 6.74, 4.47], "Y93": [8.25, 9.46, 2.32], "Y94": [2.88, 5.96, 8.52], "Y95": [0.21, 10.6, 7.73], "Y96": [4.86, 2.85, 7.46], "Y97": [8.44, 3.7, 10.05], "Y98": [0.1, 7.53, 6.05], "Y99": [5.78, 7.0, 2.2], "Y100": [7.98, 4.49, 1.81], "Y101": [2.11, 0.73, 1.7], "Y102": [7.55, 0.89, 4.58], "Y103": [3.33, 9.3, 6.91], "Y104": [0.04, 7.68, 9.42], "C105": [5.84, 4.29, 4.56]}}, "gap_in_hse06_ev": 5.01, "gap_in_r2scan_ev": 3.98, "levels": [{"charges": "+1/0", "above_valence_edge_in_hse06_ev": 4.08, "below_conduction_edge_in_hse06_ev": 0.93, "above_valence_edge_in_r2scan_ev": 3.19}, {"charges": "0/−1", "above_valence_edge_in_hse06_ev": 2.56, "below_conduction_edge_in_hse06_ev": 2.45, "above_valence_edge_in_r2scan_ev": 1.77}, {"charges": "+1/−1", "above_valence_edge_in_hse06_ev": 3.32, "below_conduction_edge_in_hse06_ev": 1.69, "above_valence_edge_in_r2scan_ev": 2.48}], "vertical_levels": [{"from_charge": "0", "to_charge": "+1", "above_valence_edge_in_hse06_ev": 1.73, "below_conduction_edge_in_hse06_ev": 3.28}, {"from_charge": "−1", "to_charge": "0", "above_valence_edge_in_hse06_ev": 0.2, "below_conduction_edge_in_hse06_ev": 4.81}], "u_by_charge_in_hse06_ev": {"0": -1.52}, "states_in_hse06": [{"charge": "+1", "unpaired_electrons": 0, "lowest_of_the_charges_tried_at_fermi_levels": "below 3.32 eV", "formation_energy_in_r2scan_ev": 5.64, "correction_included_in_hse06_ev": -0.06, "bonds_of_the_added_C": "O at 1.26, O at 1.28, O at 1.30 Å", "unpaired_electrons_tried_in_either_method": [0], "starts": {"HSE06": 1, "r²SCAN": 9}, "largest_force_ev_per_angstrom": 0.031, "relaxed_positions_of_atoms_that_moved_over_0.15_angstrom": {"O2": [5.65, 6.16, 4.58], "O4": [5.92, 1.54, 6.03], "O6": [5.83, 8.83, 6.58], "O12": [7.9, 8.84, 4.52], "O15": [1.37, 4.83, 2.81], "O25": [1.24, 7.5, 4.31], "O27": [5.59, 4.59, 6.12], "O30": [3.51, 6.89, 6.69], "O36": [5.76, 4.77, 1.67], "O38": [7.75, 11.23, 6.34], "O45": [4.15, 4.53, 4.42], "O50": [4.27, 10.96, 5.98], "O55": [11.69, 0.45, 6.16], "O56": [3.78, 8.67, 4.49], "Y69": [3.64, 4.26, 1.91], "Y72": [5.84, 11.24, 7.68], "Y87": [3.15, 6.69, 4.43], "Y92": [8.29, 6.56, 4.53], "C105": [5.17, 5.03, 5.02]}}, {"charge": "0", "unpaired_electrons": 1, "carriers": "on or beside the defect", "formation_energy_in_r2scan_ev": 8.83, "bonds_of_the_added_C": "O at 1.33, O at 1.38, O at 1.41 Å", "atoms_with_most_spin": [{"atom": "C105", "spin": 0.63}], "other_minima": [{"uncorrected_energy_over_this_in_hse06_ev": 0.51, "unpaired_electrons": 1}], "unpaired_electrons_tried_in_either_method": [1], "starts": {"HSE06": 2, "r²SCAN": 15}, "largest_force_ev_per_angstrom": 0.032, "relaxed_positions_of_atoms_that_moved_over_0.15_angstrom": {"O2": [5.6, 6.19, 4.55], "O4": [5.92, 1.54, 6.03], "O6": [5.83, 8.82, 6.58], "O12": [7.91, 8.83, 4.52], "O15": [1.31, 4.79, 2.73], "O27": [5.4, 4.61, 6.16], "O29": [7.92, 6.86, 6.67], "O36": [5.76, 4.78, 1.65], "O38": [7.75, 11.23, 6.33], "O41": [8.15, 4.46, 4.1], "O45": [3.95, 4.58, 4.39], "O50": [4.3, 10.98, 5.98], "O55": [11.63, 0.46, 6.19], "O56": [3.78, 8.72, 4.51], "Y69": [3.65, 4.28, 1.94], "Y72": [5.85, 11.27, 7.68], "Y87": [3.23, 6.7, 4.48], "Y92": [8.26, 6.54, 4.53], "C105": [5.21, 4.87, 4.86]}}, {"charge": "−1", "unpaired_electrons": 0, "carriers": "on or beside the defect", "lowest_of_the_charges_tried_at_fermi_levels": "above 3.32 eV", "formation_energy_in_r2scan_ev": 10.6, "correction_included_in_hse06_ev": 0.23, "bonds_of_the_added_C": "O at 1.28, O at 1.30, Y at 3.02 Å", "unpaired_electrons_tried_in_either_method": [0, 2], "starts": {"HSE06": 1, "r²SCAN": 28}, "largest_force_ev_per_angstrom": 0.024, "relaxed_positions_of_atoms_that_moved_over_0.15_angstrom": {"O2": [5.74, 7.07, 4.44], "O4": [6.06, 1.44, 6.18], "O9": [3.24, 3.76, 8.24], "O11": [9.52, 2.96, 2.47], "O20": [0.22, 3.58, 6.0], "O23": [4.55, 1.22, 8.9], "O26": [1.38, 2.36, 0.3], "O27": [5.24, 4.61, 6.07], "O32": [2.29, 1.52, 5.4], "O34": [0.66, 2.92, 9.08], "O36": [5.77, 4.81, 1.63], "O37": [11.96, 2.02, 2.98], "O38": [7.91, 11.19, 6.44], "O44": [10.48, 8.63, 10.69], "O45": [3.7, 4.52, 4.54], "O50": [4.36, 11.01, 6.05], "O54": [3.29, 2.38, 2.88], "O55": [11.26, 0.4, 6.39], "O59": [6.41, 3.5, 9.34], "O60": [-1.32, 5.69, 9.7], "Y64": [11.13, 4.36, 8.01], "Y65": [1.23, 1.84, 7.18], "Y66": [5.81, 6.76, 6.82], "Y69": [3.67, 4.27, 1.83], "Y70": [5.69, 9.51, 4.6], "Y72": [5.91, 11.24, 7.68], "Y75": [2.76, 2.54, 10.09], "Y78": [11.41, 3.51, 1.26], "Y79": [1.72, 3.29, 4.27], "Y84": [9.86, 3.76, 4.51], "Y86": [4.24, 0.95, 4.64], "Y95": [0.15, 10.48, 7.81], "Y96": [5.22, 2.86, 7.62], "Y97": [8.63, 3.82, 10.05], "Y101": [2.01, 0.83, 1.82], "Y102": [7.59, 0.71, 4.72], "Y104": [0.02, 7.5, 9.44], "C105": [4.46, 3.87, 5.37]}}]}